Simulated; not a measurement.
{"formula": "La2Sc2Sn2O", "space_group": "I4/mmm", "property": "plasma frequency and Fermi velocity", "method": {"name": "r²SCAN", "program": "The DFT code and BoltzTraP2 26.3.1", "known_error": "In our tests on 28 metals, its plasma frequencies missed the measured ones by 13% in the median and were mostly too high, most of all in the magnets Fe and FeSn, at 1.7 and 2.6 times the measured."}, "notes": ["BoltzTraP2 interpolated the bands from 302 irreducible k-points. The sums over the Fermi surface are at 300 K, without spin–orbit coupling. The plasma frequency is Drude's, unscreened. All electrons are taken to have one mean free path λ, which isn't calculated. Correlations that make electrons heavier are left out.", "These are the figures of the magnetic order that is given, and can change much with that order.", "The remaining notes are on the crystal's structure and ground state.", "r²SCAN can give a metal moments that are too large, or that the real one lacks, and can choose the wrong order."], "structure": {"cell": {"a": 4.473, "c": 17.102}, "sites": [["La", "4e", 0, 0, 0.1729], ["Sc", "4c", 0, 0.5, 0], ["Sn", "4e", 0, 0, 0.3767], ["O", "2a", 0, 0, 0]], "relaxed_in": "r²SCAN", "starting_structure": "a calculated one from the Alexandria database"}, "values": {"plasma_frequency_eV": 1.94, "rms_fermi_velocity_1e5_m_per_s": 3.33, "resistivity_times_mean_free_path_1e-16_ohm_m2": 46.0, "lowest_plasma_frequency_eV": 1.49, "highest_plasma_frequency_eV": 2.13, "resistivity_times_mean_free_path_along_best_axis_1e-16_ohm_m2": 39.5, "resistivity_times_mean_free_path_along_worst_axis_1e-16_ohm_m2": 68.8, "spin_polarisation_of_current_percent": 56}, "ground_state": {"method": "r²SCAN", "program": "dft", "energy_above_hull_meV_per_atom": 0, "magnetic_order": "ferromagnetic"}, "notes_on_the_results": {"notes": ["The plasma frequency is 2.13 eV in the ab plane and 1.49 along c, with a root mean square of 1.94.", "The resistivity times λ is 39.5 × 10⁻¹⁶ Ω m² in the ab plane and 68.8 along c, with a harmonic mean of 46.0.", "The mean plasma frequency is 1.71 eV for the majority spin and 0.91 eV for the minority spin, which add in squares. In these sums the two spins have 0.21 and 0.11 states per eV and atom, with root-mean-square velocities of 3.66 and 2.62 × 10⁵ m/s. With one relaxation time, the current's spin polarisation is 56%, in favour of the majority spin."]}, "run_times": {"this_property": ["r²SCAN single point with band energies, 5 runs (7 atoms, 512 k-points, spin-polarised): from 16 s (bands at 60 k-points) to 38 s (bands at 320 k-points) on 16 vCPUs (AMD EPYC), summing to 2.1 min.", "BoltzTraP2, band interpolation and Boltzmann transport, 3 runs (7 atoms): from 4 s (10 bands, 60 irreducible k-points) to 4 s (11 bands, 302 irreducible k-points) on 4 vCPUs (AMD EPYC), summing to 12 s.", "Together these used 34 vCPU-minutes."]}}